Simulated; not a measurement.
{"material": "amorphous SiO₂/largely crystalline HfO₂ with an oxide layer of 75% Al and 25% Ho", "family": "dipole layers between amorphous silica and largely crystalline hafnia", "design": {"dopant": "Al", "codopant": "Ho", "share": 25}, "added_cations_1e14_per_cm2": {"Al": 5.44, "Ho": 1.81}, "method": "Learned potentials made this structure. NEP89 quenched the two films, and PET-MAD relaxed them, and then, with every mass set to 25 u, melted the middle of the stack at 5000 K, held it at 3200 K for 4.5 ps, cooled it to 1400 K in 9 ps and then to 100 K, and relaxed it. r²SCAN in our DFT code at 500 eV (PAW, Γ point, dipole correction) then relaxed it for up to 12 steps, towards 0.12 eV/Å. Atoms tagged 0 stayed where the potentials put them, and those tagged 2 moved as one body. The undoped stacks' and crystalline oxides' values were calculated beforehand in our DFT code, with the same PAW files. A threshold shift is the vacuum step of a blank, which is the same stack with a layer of HfO₂, less this stack's. The learned potential is poor for open 4f shells, so it melted Y in place of Ho, and only the DFT relaxation tells the two apart. There Ho is trivalent, with its 4f electrons held in the core, so their levels are left out of the gap.", "check_against_measurements": "This method missed its check: for six elements, differences between mean shifts were 0.32 V off, where 0.25 was allowed and predicting no change gives 0.44. That supports a large change's direction, and not its size. The other quantities are unchecked. Measured with Al alone, in other stacks: +40 mV for each 10¹⁴/cm² (Suarez-Segovia et al., IEEE Electron Device Letters), and +0.12 V for 0.56 nm of its oxide (Zheng et al., IEEE Transactions on Electron Devices, 2022). No measured shift was compared for Ho.", "limits": "There is no silicon channel, gate metal or fixed charge, and the layer was put at the interface by hand. The potentials have no explicit long-range electrostatics. PET-MAD's energies favour large dipoles more than r²SCAN's do, so it probably exaggerates differences between layers. The slab's free faces can set its gap. The melt's height is fixed by an assumed volume for each oxide, which the added thickness mostly repeats.", "note": "This is one small glass. Its step scatters from glass to glass by 0.6 to 1.2 V, depending on the layer, so only the mean of many is a prediction. A state's shares are as our DFT code divides it among the atoms, and another division would give other shares.", "caution": "Some of these results are doubtful; see the notes after them.", "zero_of_the_shifts": "The blank only adds HfO₂ to HfO₂, which should shift nothing, yet its vacuum step lies 0.26 ± 0.05 V from that of the stack with no layer, for an unknown cause. So the zero of these shifts is unsure by about that much, and those from the blank were mostly more negative than the measured ones.", "threshold_shift_of_all_cells_V": {"mean": 0.084, "standard_error": 0.072, "cells": 127, "mean_from_the_stack_with_no_layer": 0.348}, "r2SCAN": {"vacuum_step_hafnia_less_silica_eV": -1.721, "slab_gap_eV": 3.458, "highest_filled_state_shares": {"O": 0.93, "Si": 0.01, "Hf": 0.03, "Ho": 0.0, "Al": 0.02}, "lowest_empty_state_shares": {"O": 0.38, "Si": 0.0, "Hf": 0.62, "Ho": 0.0, "Al": 0.0}, "threshold_shift_V": 0.044, "largest_force_left_eV_per_angstrom": 0.079, "dopants": {"Al": {"effective_coordination_number": 4.07, "oxygen_bond_angstrom": 1.784, "share_of_its_oxygens_on_Si": 0.35, "share_of_its_oxygens_on_Hf": 0.6}, "Ho": {"effective_coordination_number": 5.18, "oxygen_bond_angstrom": 2.281, "share_of_its_oxygens_on_Si": 0.5, "share_of_its_oxygens_on_Hf": 0.6}}, "Si_O_Si_bridges": 42, "oxygens_on_one_Si": 12, "O_O_bonds": 0}, "structure_from_the_learned_potentials": {"cell_angstrom": [10.5, 10.5, 29.0], "elements": "O O O O Si O O Si Si Si O O Si O O O O Si Si O O O O O Si Si O Si O O O O O Si Si Si O Si Si Si Si O O O O O O Si O O O O O O O O O O Si Si Si O O Si O O Si O O O Si O O O Hf O O Hf O O O Hf O O Hf O Hf Hf O O O O Hf Hf Hf O O O Hf Hf O O O O O O O Hf Hf Hf Hf O O Hf Hf O O O O Hf O O Hf Hf O Hf O Hf O O O Hf O O O O O O Hf O O O O O O O O O O O O Ho Al Al O O Al O Al O O Ho Al Al", "tags": "01001011111001110110111010011010100000000111001001101010000100000110111021211212122221222112111221122222221111111222111112112112121212122222121111111111111111111111", "positions_angstrom": [[6.782, 2.084, 7.605], [6.201, 9.759, 13.14], [2.41, 1.189, 8.402], [6.141, 0.869, 5.365], [8.796, 9.834, 16.365], [6.708, 7.78, 6.634], [5.219, 7.414, 12.34], [8.846, 1.611, 11.858], [0.039, 5.299, 9.902], [5.139, 8.587, 13.453], [0.568, 4.652, 13.267], [4.824, 8.987, 5.486], [7.979, 6.825, 7.052], [3.64, 0.862, 10.707], [4.683, 5.935, 10.201], [9.368, 8.264, 10.794], [10.348, 5.186, 8.287], [2.322, 0.392, 9.837], [8.458, 7.198, 9.983], [9.706, 1.882, 8.007], [2.208, 2.834, 12.572], [3.273, 6.228, 14.107], [9.016, 5.699, 10.335], [5.014, 4.557, 7.802], [4.709, 2.102, 10.509], [10.426, 5.354, 6.672], [1.465, 5.712, 6.22], [0.747, 3.448, 12.179], [2.229, 9.31, 9.385], [2.702, 5.34, 8.497], [0.508, 3.92, 10.639], [10.083, 3.88, 6.115], [10.199, 2.244, 12.519], [9.359, 0.531, 8.842], [7.016, 2.098, 5.992], [4.957, 0.007, 6.093], [5.346, 5.989, 5.543], [6.513, 0.741, 8.462], [1.21, 9.049, 8.125], [5.143, 7.518, 6.153], [9.977, 2.309, 6.461], [6.93, 7.145, 10.482], [8.589, 0.242, 12.697], [0.989, 6.47, 10.499], [9.336, 6.486, 6.176], [7.905, 10.429, 8.48], [1.211, 0.501, 10.969], [2.366, 6.455, 7.37], [0.948, 1.643, 6.126], [5.196, 0.22, 15.969], [5.979, 1.33, 9.86], [7.331, 5.355, 7.241], [8.108, 9.401, 14.967], [8.602, 1.874, 5.652], [4.05, 3.386, 9.776], [1.222, 7.476, 7.916], [6.362, 3.542, 5.592], [3.753, 7.246, 7.016], [2.174, 0.802, 6.806], [5.812, 6.329, 11.315], [5.979, 4.816, 6.522], [10.334, 9.829, 8.401], [5.356, 10.391, 7.691], [4.13, 4.898, 9.118], [1.809, 9.721, 6.778], [1.185, 8.331, 12.801], [6.304, 3.452, 12.684], [3.577, 0.885, 5.986], [9.129, 1.14, 10.337], [5.104, 2.573, 11.982], [7.504, 10.407, 13.836], [8.545, 7.534, 8.371], [7.625, 5.656, 21.808], [4.009, 9.856, 17.943], [2.373, 6.775, 22.105], [2.361, 6.866, 20.019], [1.037, 6.997, 17.831], [9.375, 1.523, 22.106], [1.032, 3.073, 15.426], [7.623, 8.182, 21.616], [5.828, 5.809, 16.714], [4.123, 4.191, 23.205], [4.115, 2.934, 21.622], [5.874, 8.147, 23.568], [2.373, 1.526, 22.106], [1.965, 9.39, 19.502], [5.876, 6.773, 22.1], [4.123, 9.44, 23.203], [2.376, 5.341, 23.635], [10.309, 6.368, 15.473], [5.952, 9.455, 19.475], [0.62, 8.181, 21.619], [4.195, 6.716, 15.964], [3.197, 0.475, 16.327], [4.002, 2.562, 19.476], [5.877, 5.339, 23.629], [0.622, 2.932, 21.624], [3.987, 1.849, 17.651], [7.798, 8.605, 19.586], [5.875, 1.524, 22.105], [9.374, 2.896, 23.577], [2.371, 8.148, 23.574], [5.874, 0.088, 23.631], [2.375, 0.09, 23.633], [4.123, 0.409, 21.813], [7.623, 2.931, 21.621], [3.604, 9.187, 13.354], [10.123, 4.489, 15.064], [6.0, 5.405, 18.577], [5.828, 0.462, 17.931], [3.973, 8.513, 19.402], [0.815, 4.403, 18.863], [7.141, 1.315, 14.548], [0.624, 9.437, 23.204], [7.624, 9.436, 23.202], [9.375, 0.086, 23.633], [5.687, 1.612, 19.755], [10.083, 8.965, 16.719], [6.134, 6.981, 19.805], [0.728, 0.558, 19.325], [9.198, 7.059, 19.9], [7.625, 0.407, 21.815], [9.473, 3.638, 18.907], [2.373, 5.503, 18.345], [9.373, 8.145, 23.571], [0.536, 7.914, 19.533], [7.706, 4.542, 18.937], [7.626, 4.19, 23.201], [7.698, 9.795, 17.622], [9.373, 5.339, 23.631], [1.299, 0.977, 17.475], [0.625, 4.188, 23.208], [2.319, 1.614, 20.016], [5.873, 2.899, 23.573], [9.718, 9.545, 19.529], [0.625, 0.405, 21.813], [0.626, 5.654, 21.815], [2.373, 2.898, 23.578], [9.376, 6.772, 22.102], [4.115, 8.184, 21.619], [9.38, 3.266, 17.012], [4.123, 5.658, 21.814], [8.436, 3.669, 14.709], [4.191, 4.512, 19.048], [5.294, 7.991, 14.933], [6.292, 4.977, 12.075], [9.657, 1.809, 19.742], [2.267, 8.101, 15.61], [3.912, 7.101, 18.003], [1.568, 0.426, 14.972], [2.938, 5.075, 16.482], [2.923, 3.956, 14.425], [0.52, 1.472, 15.954], [8.121, 2.414, 15.903], [9.303, 0.918, 16.089], [6.606, 2.181, 16.827], [5.567, 1.919, 15.232], [3.751, 1.928, 14.951], [0.43, 7.834, 11.371], [7.654, 2.702, 12.106], [5.713, 3.458, 14.207], [2.248, 0.586, 12.863], [2.471, 7.817, 13.844], [0.652, 7.656, 16.232]]}, "structure_after_r2SCAN": {"cell_angstrom": [10.5, 10.5, 29.0], "elements": "O O O O Si O O Si Si Si O O Si O O O O Si Si O O O O O Si Si O Si O O O O O Si Si Si O Si Si Si Si O O O O O O Si O O O O O O O O O O Si Si Si O O Si O O Si O O O Si O O O Hf O O Hf O O O Hf O O Hf O Hf Hf O O O O Hf Hf Hf O O O Hf Hf O O O O O O O Hf Hf Hf Hf O O Hf Hf O O O O Hf O O Hf Hf O Hf O Hf O O O Hf O O O O O O Hf O O O O O O O O O O O O Ho Al Al O O Al O Al O O Ho Al Al", "tags": "01001011111001110110111010011010100000000111001001101010000100000110111021211212122221222112111221122222221111111222111112112112121212122222121111111111111111111111", "positions_angstrom": [[6.782, 2.084, 7.605], [6.153, 9.88, 12.997], [2.41, 1.189, 8.402], [6.141, 0.869, 5.365], [8.725, 9.994, 16.24], [6.708, 7.78, 6.634], [5.188, 7.511, 12.255], [8.842, 1.698, 11.811], [0.022, 5.353, 9.887], [5.088, 8.715, 13.325], [0.576, 4.75, 13.187], [4.824, 8.987, 5.486], [7.979, 6.825, 7.052], [3.621, 0.897, 10.719], [4.651, 5.973, 10.176], [9.33, 8.324, 10.768], [10.348, 5.186, 8.287], [2.319, 0.404, 9.832], [8.44, 7.234, 9.974], [9.706, 1.882, 8.007], [2.203, 2.922, 12.497], [3.232, 6.351, 13.978], [9.004, 5.745, 10.346], [5.014, 4.557, 7.802], [4.716, 2.113, 10.515], [10.426, 5.354, 6.672], [1.465, 5.712, 6.22], [0.739, 3.522, 12.122], [2.22, 9.318, 9.395], [2.702, 5.34, 8.497], [0.499, 3.964, 10.586], [10.083, 3.88, 6.115], [10.2, 2.316, 12.483], [9.359, 0.531, 8.842], [7.016, 2.098, 5.992], [4.957, 0.007, 6.093], [5.346, 5.989, 5.543], [6.513, 0.741, 8.462], [1.21, 9.049, 8.125], [5.143, 7.518, 6.153], [9.977, 2.309, 6.461], [6.904, 7.198, 10.426], [8.57, 0.344, 12.661], [0.965, 6.532, 10.478], [9.336, 6.486, 6.176], [7.905, 10.429, 8.48], [1.189, 0.545, 10.939], [2.366, 6.455, 7.37], [0.948, 1.643, 6.126], [5.115, 0.399, 15.863], [5.966, 1.321, 9.857], [7.331, 5.355, 7.241], [8.009, 9.508, 14.877], [8.602, 1.874, 5.652], [4.054, 3.397, 9.787], [1.222, 7.476, 7.916], [6.362, 3.542, 5.592], [3.753, 7.246, 7.016], [2.174, 0.802, 6.806], [5.785, 6.401, 11.263], [5.979, 4.816, 6.522], [10.334, 9.829, 8.401], [5.356, 10.391, 7.691], [4.13, 4.898, 9.118], [1.809, 9.721, 6.778], [1.124, 8.452, 12.731], [6.317, 3.543, 12.635], [3.577, 0.885, 5.986], [9.127, 1.185, 10.313], [5.14, 2.593, 11.976], [7.431, 10.521, 13.74], [8.545, 7.534, 8.371], [7.553, 5.976, 21.654], [3.924, 10.093, 17.832], [2.301, 7.095, 21.951], [2.308, 7.145, 19.866], [0.978, 7.216, 17.7], [9.303, 1.844, 21.952], [0.988, 3.229, 15.326], [7.551, 8.502, 21.462], [5.78, 5.959, 16.57], [4.051, 4.512, 23.051], [4.043, 3.255, 21.468], [5.802, 8.468, 23.414], [2.301, 1.846, 21.952], [1.895, 9.66, 19.364], [5.803, 7.094, 21.946], [4.051, 9.761, 23.049], [2.304, 5.661, 23.481], [10.232, 6.504, 15.373], [5.881, 9.727, 19.355], [0.548, 8.502, 21.465], [4.154, 6.858, 15.829], [3.12, 0.694, 16.228], [3.943, 2.83, 19.329], [5.804, 5.66, 23.474], [0.549, 3.252, 21.47], [3.944, 2.085, 17.524], [7.732, 8.886, 19.435], [5.802, 1.844, 21.951], [9.302, 3.217, 23.422], [2.299, 8.468, 23.42], [5.801, 0.408, 23.477], [2.302, 0.41, 23.478], [4.051, 0.729, 21.658], [7.551, 3.252, 21.466], [3.555, 9.31, 13.217], [10.056, 4.627, 14.958], [5.941, 5.656, 18.445], [5.747, 0.698, 17.818], [3.914, 8.736, 19.254], [0.749, 4.634, 18.691], [7.059, 1.434, 14.432], [0.551, 9.757, 23.049], [7.552, 9.756, 23.047], [9.302, 0.407, 23.479], [5.624, 1.892, 19.628], [10.008, 9.116, 16.599], [6.041, 7.258, 19.651], [0.667, 0.824, 19.219], [9.131, 7.348, 19.754], [7.552, 0.727, 21.66], [9.408, 3.877, 18.739], [2.309, 5.737, 18.207], [9.301, 8.465, 23.417], [0.471, 8.192, 19.367], [7.664, 4.82, 18.758], [7.553, 4.51, 23.047], [7.634, 10.002, 17.493], [9.301, 5.659, 23.476], [1.218, 1.195, 17.363], [0.552, 4.509, 23.054], [2.252, 1.912, 19.87], [5.801, 3.22, 23.419], [9.652, 9.827, 19.376], [0.552, 0.726, 21.659], [0.554, 5.974, 21.66], [2.3, 3.219, 23.424], [9.304, 7.093, 21.947], [4.043, 8.504, 21.464], [9.32, 3.426, 16.862], [4.051, 5.978, 21.659], [8.402, 3.776, 14.539], [4.135, 4.771, 18.919], [5.236, 8.156, 14.818], [6.286, 5.061, 12.02], [9.584, 2.081, 19.617], [2.201, 8.226, 15.474], [3.861, 7.334, 17.834], [1.499, 0.568, 14.88], [2.87, 5.242, 16.366], [2.835, 4.112, 14.318], [0.446, 1.632, 15.828], [8.057, 2.554, 15.754], [9.234, 1.067, 15.939], [6.562, 2.336, 16.699], [5.496, 2.07, 15.116], [3.682, 2.099, 14.827], [0.399, 7.913, 11.314], [7.668, 2.815, 12.014], [5.694, 3.606, 14.145], [2.225, 0.704, 12.806], [2.428, 7.937, 13.725], [0.58, 7.813, 16.087]]}, "notes_on_the_results": {"known_limit": "Where our DFT code holds a lanthanide's 4f shell in the core, it uses pslibrary's PAW files with an added f projector. That projector was set by agreement with VASP, so a repeat in VASP isn't wholly independent. "}, "run_times": ["melt and quench of 2 cells with the learned potential PET-MAD, 64 runs (164 atoms): 3,241 to 6,886 s each on 4 vCPUs (AMD EPYC, Intel Xeon).", "r²SCAN relaxation in our DFT code, 128 runs (164 atoms): 120 to 968 s each on 16 vCPUs (AMD EPYC, Intel Xeon).", "HSE06 single point in our DFT code, 4 runs (164 atoms): 566 to 756 s each on 16 vCPUs (AMD EPYC, Intel Xeon)."]}